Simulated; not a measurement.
{"formula": "K2NaInSb2", "space_group": "Cmce", "property": "surface energy and band edges", "of": {"face": "(1 1 0)", "termination": "K, with Sb at 0.31 Å and In at 0.43 Å beneath it as cut"}, "method": {"name": "r²SCAN+rVV10 on a slab, with HSE06 for the band edges that are marked so", "program": "dft", "known_error": "In our tests on ten faces, ionisation energies were on average 0.4 eV off in HSE06 and 0.8 in r²SCAN, and up to 1.1 and 1.7 too low (MgO), and seven faces' affinities 0.3 and 0.4 eV off on average, and up to 0.9 and 1.2; the surface energy is untested."}, "notes": ["The band edges are the crystal's own, and leave out the face's states in the gap.", "The slab is bare and stoichiometric. A learned potential (PET-OMat) chose its cut and starting positions, from which r²SCAN+rVV10 relaxed it, with its middle held. A reconstruction may have been missed.", "The remaining notes are on the crystal's structure and ground state.", "Without spin–orbit coupling, a narrow gap in r²SCAN+rVV10 of a compound of Sb, Te, Hg or Tl can be too wide as well as too narrow.", "With spin–orbit coupling a gap in r²SCAN+rVV10 is usually too narrow, so it needn't be nearer the real one than the gap without."], "caution": "The crystal's structure or ground state is in some doubt; see the notes after the results.", "structure": {"cell": {"a": 13.997, "b": 16.33, "c": 6.987}, "sites": [["K", "8e", 0.25, 0.1728, 0.25], ["K", "8f", 0, 0.173, 0.7201], ["Na", "8d", 0.3815, 0, 0], ["In", "8d", 0.1326, 0, 0], ["Sb", "8e", 0.25, 0.3941, 0.25], ["Sb", "8f", 0, 0.1058, 0.2059]], "relaxed_in": "r²SCAN+rVV10", "starting_structure": "a calculated one from the Materials Project", "slab": {"atoms": 48, "thickness_A": 21.3, "surface_cell": {"a": 6.99, "b": 10.75, "gamma": 90.0}}}, "values": {"surface_energy_J_per_m2": 0.49, "ionisation_energy_eV": 3.81, "electron_affinity_eV": 2.73, "ionisation_energy_hse06_eV": 3.91, "electron_affinity_hse06_eV": 2.64, "gap_at_face_eV": 0.96, "empty_surface_states_below_conduction_bottom_eV": 0.12, "tensile_surface_stress_averaged_over_directions_N_per_m": 0.1, "outer_atoms_move_out_from_slab_middle_A": {"K": -0.05}}, "ground_state": {"method": "r²SCAN+rVV10", "program": "dft", "energy_above_hull_meV_per_atom": 0, "magnetic_order": "none"}, "notes_on_the_results": {"notes": ["The cut breaks 8.0 K–Sb (3.61 to 3.68 Å), 2.7 In–Sb (2.96 Å) and 2.7 Na–Sb (3.07 Å) bonds per nm², besides 5.3 K–K (4.30 to 4.32 Å), 2.7 K–In (3.70 Å), 2.7 K–Na (3.80 Å) and 2.7 Na–In (3.48 Å) contacts, for the two new faces together.", "The values leave out spin–orbit coupling, which takes the crystal's gap from 1.08 to 0.93 eV, and can move both band edges.", "Another cut of this face gives 0.49 J/m².", "The remaining notes are on the crystal's structure and ground state.", "The ground state's band edges weren't searched for again with spin–orbit coupling, so its gap with that may be too wide."]}, "run_times": {"this_property": ["The learned potential PET-OMat, first guess at the structure, which DFT may not use (24 atoms): 7 s on 4 vCPUs (Intel Xeon).", "The learned potential PET-OMat, screening and relaxations of candidate slabs, 3 runs (at most 128 atoms): from 49 s (1 face) to 5.4 min (13 faces) on 16 vCPUs (AMD EPYC), summing to 7.5 min.", "r²SCAN+rVV10 relaxation in a fixed cell (48 atoms, 6 k-points, cell with vacuum, 4 steps): 2.9 min on 4 vCPUs (Intel Xeon Platinum 8223CL).", "r²SCAN+rVV10 relaxation in a fixed cell, 9 runs (cell with vacuum): from 15 s (24 atoms, 6 k-points, 5 steps) to 93 s (96 atoms, 3 k-points, 6 steps) on 16 vCPUs, summing to 8.7 min.", "r²SCAN+rVV10 single point, 6 runs: from 19 s (24 atoms, 18 k-points) to 97 s (48 atoms, 6 k-points, cell with vacuum) on 4 vCPUs (Intel Xeon), summing to 3.7 min.", "r²SCAN+rVV10 single point, 13 runs: from 9 s (24 atoms, 6 k-points, cell with vacuum) to 52 s (48 atoms, 15 k-points, cell with vacuum) on 16 vCPUs, summing to 7.0 min.", "r²SCAN+rVV10 single point with band energies, 6 runs: from 9 s (24 atoms, 24 k-points, bands at 1 k-point) to 3.5 min (96 atoms, 3 k-points, bands at 10 k-points, cell with vacuum) on 16 vCPUs, summing to 11 min.", "r²SCAN+rVV10 single point with band energies (24 atoms, 12 k-points, bands at 1 k-point): 16 s on 4 vCPUs (Intel Xeon).", "HSE06 single point with band energies (24 atoms, 12 k-points, bands at 4 k-points): 35 s on 32 vCPUs (AMD EPYC).", "HSE06 single point, 5 runs (cell with vacuum): from 61 s (24 atoms, 6 k-points) to 5.1 min (72 atoms, 2 k-points) on 16 vCPUs, summing to 14 min.", "Together these used 13 vCPU-hours.", "These runs were for 5 cuts of its faces together."]}}